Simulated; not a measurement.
{"formula": "HoCoO3", "space_group": "Pnma", "property": "relaxed structure and formation energy", "method": {"name": "r²SCAN+U (U = 2.3 eV on Co)", "program": "our DFT code", "known_error": "On oxides and halides with a U in our tests, it missed measured formation enthalpies by 0.03 eV per atom and volumes by 1% on average. Its competing phases and elements may have used any of our builds. Put on one zero, their energies agreed within 0.13 meV per atom in nine of ten, but about one magnetic run in fifty ended in another state."}, "notes": ["A learned potential took the relaxation's first steps, and DFT finished it. No distortion of lower symmetry was looked for, except any that an order of spins or orbitals brings, so the crystal may be unstable against one.", "The hull is built from a list of measured and predicted phases of these elements, in the same method. Most of those were relaxed by a learned potential and then loosely by DFT, which in a few left the potential's cell as it was.", "The energies of the metals with a U, and of O₂, F₂ and Cl₂, each have a shift that is fitted to measured formation enthalpies.", "A label such as O1 counts that element's sites, in the structure's order.", "The formation energy is relative to hcp Ho (taken without spin, though weak 5d moments would lower that metal by about 20 meV per atom in r²SCAN with 4f frozen), Co's fitted energy and O₂'s fitted energy.", "Ho is calculated as trivalent, with its 4f electrons held in the core, so their moment and levels are left out. Its PAW file is pslibrary's, regenerated with an added f projector that was set by agreement with VASP.", "Holding 4f in the core leaves false steps in formation energy from one lanthanide to the next. In our tests against measurement, and relative to La₂O₃, the sesquioxides in plain r²SCAN are bound too weakly by 0.4 eV for each Pr, 0.25 for Nd and 0.1 for Sm, and too strongly by up to 0.1 for Tb to Er and 0.2 for Tm. Gd's and Lu's, with 4f in the valence, are 0.15 and 0.2 too weak on that scale. The steps are smaller in alloys. The energy above the hull mostly cancels these steps. A frozen 4f shell overstates the lanthanides' contraction. In our r²SCAN tests against measured cells, insulators' volumes were typically 2% too large with Pr or Nd and 1 to 2% too small with Dy to Tm, against 0.5% too large with Y, La or Lu.", "In a compound of low-spin Fe, Co or Ni without moments, the gap in r²SCAN+U can be too wide as well as too narrow."], "caution": "Some of these results are doubtful; see the notes after them.", "structure": {"cell": {"a": 5.403, "b": 7.334, "c": 5.105}, "sites": [["Ho", "4c", 0.0714, 0.25, 0.4805], ["Co", "4a", 0, 0, 0], ["O", "4c", 0.4725, 0.25, 0.6], ["O", "8d", 0.1991, 0.5503, 0.6935]], "relaxed_in": "r²SCAN+U (U = 2.3 eV on Co)", "before_relaxation": {"source": "a measured one from the Crystallography Open Database", "space_group": "Pnma", "cell": {"a": 5.416, "b": 7.375, "c": 5.144}, "sites": [["Ho", "4c", 0.068, 0.25, 0.482], ["Co", "4a", 0, 0, 0], ["O", "4c", 0.4747, 0.25, 0.5957], ["O", "8d", 0.1999, 0.5485, 0.6952]]}}, "values": {"formation_energy_eV_per_atom": -2.638, "energy_above_hull_meV_per_atom": 0, "band_gap_eV": 1.94, "gap_is_direct": false, "least_direct_gap_eV": 1.97, "density_g_per_cm3": 8.93, "volume_Å3_per_atom": 10.11, "magnetic_order_without_4f_moments": "none", "dimensions_of_bonding": 3, "is_polar": false, "nearest_neighbours_Å": {"Co–O": 1.91, "Ho–O": 2.21}, "neighbours": {"Ho": "8 O at 2.21 to 2.55 Å [1 more O at 3.01 Å]", "Co": "6 O (2 at 1.91, 2 at 1.93 and 2 at 1.94 Å) [CoO₆ octahedron]", "O1": "2 Co at 1.91 Å (148° apart) and 2 Ho at 2.21 and 2.25 Å", "O2": "2 Co at 1.93 and 1.94 Å (147° apart) and 3 Ho (1 at 2.25, 1 at 2.41 and 1 at 2.55 Å)"}, "shortest_distances_of_other_pairs_Å": {"Ho–Co": 2.96, "Ho–Ho": 3.58, "Co–Co": 3.67}, "lowest_mixture_of_other_formulas": [{"formula": "Co3O4", "space_group": "Fd-3m", "share_of_atoms": 0.467, "formation_energy_eV_per_atom": -1.309, "structure_is_from": "the Materials Project"}, {"formula": "Ho2O3", "space_group": "Ia-3", "share_of_atoms": 0.333, "formation_energy_eV_per_atom": -4.035, "structure_is_from": "the Materials Project"}, {"formula": "Ho2O2(O2)", "space_group": "C2/m", "share_of_atoms": 0.2, "formation_energy_eV_per_atom": -3.395, "structure_is_by_analogy": true}]}, "measured": ["Measured at an unlisted temperature: a = 5.416 Å, b = 7.375 Å and c = 5.144 Å (Alonso et al., Journal of Materials Chemistry 16, 1555, 2006; COD 7221402). The relaxed volume is 1.6% smaller. In the measured cell, the relaxed fractional coordinates put every atom within 0.03 Å of its measured place.", "The measured magnetic order of its Ho atoms is antiferromagnetic, at 1.5 K, by neutron diffraction, on a polycrystal (Muñoz et al., European Journal of Inorganic Chemistry, 2012). The calculation holds the 4f electrons of Ho in the core, and so leaves out their moments.", "The measured ordered moment of its Ho atoms is 6.48 μB, at 1.5 K, by neutron diffraction, on a polycrystal (Muñoz et al., European Journal of Inorganic Chemistry, 2012). The calculation holds the 4f electrons of Ho in the core, and so leaves out their moments.", "The measured Néel temperature of its Ho atoms is 3 K, by neutron diffraction, on a polycrystal (Muñoz et al., European Journal of Inorganic Chemistry, 2012). The calculation holds the 4f electrons of Ho in the core, and so leaves out their moments.", "A real order can be non-collinear, or repeat over a longer distance than any of the few arrangements that are calculated.", "Measured: volume 10.27 Å³/atom (diffraction)."], "notes_on_the_results": {"notes": ["Through its 8 O, Ho shares faces with 2 Co, edges with 4 Ho and 4 Co, and corners with 6 Ho and 2 Co. Through its 6 O, Co shares faces with 2 Ho, edges with 4 Ho, and corners with 2 Ho and 6 Co (Co–O–Co 147 to 148°).", "Learned potentials relaxed some other structures of this formula and put them higher, and DFT didn't calculate them, so one may still be lower. The nearest is in space group R-3c, and is estimated to lie about 50 meV per atom higher.", "The relaxed crystal is itself among the listed phases, one from the Materials Project, and the Materials Project or the COD lists a sample in its space group.", "This is the lowest state found from six collinear starts. With the two compared states relaxed and with the full k-points, this state lies 381 meV per Co below parallel spins. Of the final runs with clear moments, the lowest is antiferromagnetic, with moments of up to 2.9 μB, and lies 160 meV per Co above the ground state.", "Occupations of the d shells' natural orbitals, out of 1 for each spin, with U = 2.3 eV on Co: Co, 0.99 × 3, 0.33, 0.32 in both spins.", "A run that starts from free atoms' orbitals, with high parallel spins, ends instead in a metal with moments of 2.9 μB. That lies 145 meV per atom above the lowest state that a search of the orbitals finds, with both on a starting guess that a learned potential had relaxed and DFT hadn't.", "The band gap is indirect, from the zone-boundary point k = (0.5, 0, 0.5) to Γ. The least direct gap lies at a point near k = (0, 0.19, 0). Here k is in the reciprocal axes of the conventional cell."]}, "run_times": {"relaxation_and_ground_state": ["Our DFT code, r²SCAN+U single point, 12 runs (20 atoms): from 5 s (36 k-points, light settings) to 29 s (54 k-points, spin-polarised) on 4 vCPUs (AMD EPYC), summing to 3.7 min.", "Our DFT code, r²SCAN+U single point, 6 runs (spin-polarised): from 8 s (20 atoms, 90 k-points, light settings) to 33 s (40 atoms, 48 k-points, light settings) on 16 vCPUs, summing to 2.0 min.", "Our DFT code, r²SCAN+U search for the lowest filling of the orbitals, 2 runs (20 atoms, 18 k-points, spin-polarised, light settings): 6.7 to 11 min each on 4 vCPUs (AMD EPYC).", "Our DFT code, r²SCAN+U relaxation, 4 runs (20 atoms): from 17 s (54 k-points, spin-polarised, 5 steps) to 36 s (90 k-points, spin-polarised, 10 steps) on 16 vCPUs, summing to 98 s.", "Our DFT code, r²SCAN+U single point with band energies, 3 runs (20 atoms, 200 k-points): from 8 s (bands at 41 k-points) to 10 s (bands at 81 k-points) on 16 vCPUs (AMD EPYC), summing to 26 s.", "Together these used 2.5 vCPU-hours."]}}